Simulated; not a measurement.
{"formula": "Ni12CuSb3", "space_group": "P4/mmm", "property": "Bader charges", "method": {"name": "r²SCAN, with Bader's analysis of the density", "program": "our DFT code", "known_error": "In our tests on over 100 crystals, our DFT code's and VASP's mean charges of an element differed by 0.01 e in the median, and by about 0.3 e at most, in perchlorates, where our DFT code's match a calculation with all the electrons."}, "notes": ["Sites are numbered by element in the order of the structure's list, and are given only where an element's atoms differ by 0.05 e or more.", "A Bader charge is not an oxidation state: in a salt it's usually smaller, and in an alloy it also counts how the atoms share the space.", "Our own script averages the atoms' charges, and gives any maximum of the density on a bond between two like atoms of a non-metal or metalloid to those atoms.", "Electrons between the atoms, as in an electride, count as an atom's unless the density has a maximum there.", "The values leave out spin–orbit coupling.", "The remaining notes are on the crystal's structure and ground state.", "r²SCAN can give a metal moments that are too large, or that the real one lacks, and can choose the wrong order."], "caution": "The crystal's structure or ground state is in some doubt; see the notes after the results.", "structure": {"cell": {"a": 3.672, "c": 14.361}, "sites": [["Ni", "1a", 0, 0, 0], ["Ni", "1b", 0, 0, 0.5], ["Ni", "2g", 0, 0, 0.2476], ["Ni", "4i", 0, 0.5, 0.1138], ["Ni", "4i", 0, 0.5, 0.3718], ["Cu", "1c", 0.5, 0.5, 0], ["Sb", "1d", 0.5, 0.5, 0.5], ["Sb", "2h", 0.5, 0.5, 0.2383]], "relaxed_in": "r²SCAN", "starting_structure": "a calculated one from the Alexandria database"}, "values": {"mean_charges_e": {"Ni": -0.09, "Cu": 0.03, "Sb": 0.34}, "charges_of_unlike_sites_e": {"Ni1": 0.02, "Ni2": -0.11, "Ni3": -0.12, "Ni4": -0.07, "Ni5": -0.1}, "mean_basin_volumes_Å3": {"Ni": 11.2, "Cu": 10.7, "Sb": 16.1}}, "ground_state": {"method": "r²SCAN", "program": "our DFT code", "energy_above_hull_meV_per_atom": 34, "magnetic_order": "ferromagnetic", "kind_of_order_is_decided_in_this_method": false}, "notes_on_the_results": {"notes": ["The remaining notes are on the crystal's structure and ground state.", "The magnetic order is undecided, since the lowest states are too close to rank with confidence."]}, "run_times": {"this_property": ["Our DFT code, r²SCAN single point with Bader charges (16 atoms, 1,296 k-points, spin-polarised): 5.8 min on 16 vCPUs (Intel Xeon)."]}}